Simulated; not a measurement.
{"formula": "Sc4Mg5Pd2", "space_group": "P2/m", "property": "relaxed structure and formation energy", "method": {"name": "r²SCAN", "program": "dft", "known_error": "On alloys and other crystals with few anions or none in our tests, it missed measured formation enthalpies by 0.05 eV per atom and volumes by 1.5% on average. Its competing phases and elements may have used any of our builds. Put on one zero, their energies agreed within 0.13 meV per atom in nine of ten, but about one magnetic run in fifty ended in another state."}, "notes": ["A learned potential took the relaxation's first steps, and DFT finished it. No distortion of lower symmetry was looked for, except any that an order of spins or orbitals brings, so the crystal may be unstable against one.", "The hull is built from a list of measured and predicted phases of these elements, in the same method. Most of those were relaxed by a learned potential and then loosely by DFT, which in a few left the potential's cell as it was.", "In our tests the cohesive energies of 22 transition metals missed by 0.4 eV per atom on average, and a compound carries its elements' errors in proportion.", "The states at the Fermi level are averaged over about 0.1 eV.", "A label such as Sc1 counts that element's sites, in the structure's order.", "The formation energy is relative to hcp Sc (ferromagnetic in r²SCAN, unlike the real metal; the moments lower that metal by about 40 meV per Sc atom), hcp Mg and fcc Pd (ferromagnetic in r²SCAN, unlike the real metal; the moments lower that metal by about 10 meV per Pd atom).", "Our list of phases has no other structure of this formula, so none was compared."], "structure": {"cell": {"a": 7.718, "b": 3.308, "c": 9.551, "beta": 92.72}, "sites": [["Sc", "2m", 0.2929, 0, 0.5542], ["Sc", "2m", 0.3309, 0, 0.1468], ["Mg", "1b", 0, 0.5, 0], ["Mg", "2n", 0.0463, 0.5, 0.3304], ["Mg", "2n", 0.3179, 0.5, 0.8488], ["Pd", "2n", 0.4292, 0.5, 0.3567]], "relaxed_in": "r²SCAN", "before_relaxation": {"source": "a calculated one from the Alexandria database", "space_group": "P2/m", "cell": {"a": 7.701, "b": 3.316, "c": 9.593, "beta": 92.94}, "sites": [["Sc", "2m", 0.2914, 0, 0.5558], ["Sc", "2m", 0.3324, 0, 0.1433], ["Mg", "1b", 0, 0.5, 0], ["Mg", "2n", 0.0471, 0.5, 0.3295], ["Mg", "2n", 0.3179, 0.5, 0.8488], ["Pd", "2n", 0.4278, 0.5, 0.3564]]}}, "values": {"formation_energy_eV_per_atom": -0.324, "energy_above_hull_meV_per_atom": 51, "cohesive_energy_eV_per_atom": 3.31, "band_gap_eV": 0.0, "states_at_fermi_level_per_eV_per_atom": 0.7, "unenhanced_sommerfeld_coefficient_mJ_per_K2_per_mol_of_atoms": 1.65, "density_g_per_cm3": 3.51, "volume_Å3_per_atom": 22.15, "magnetic_order": "none", "dimensions_of_bonding": 3, "is_polar": false, "nearest_neighbours_Å": {"Sc–Pd": 2.68, "Mg–Pd": 2.83, "Mg–Mg": 2.91}, "neighbours": {"Sc1": "4 Pd (2 at 2.75 and 2 at 2.81 Å), 6 Mg (2 at 3.25, 2 at 3.26 and 2 at 3.33 Å) and 3 Sc (2 at 3.31 and 1 at 3.41 Å)", "Sc2": "2 Pd at 2.68 Å (76° apart), 8 Mg at 3.17 to 3.32 Å and 2 Sc at 3.31 Å", "Mg1": "6 Mg (2 at 2.91, 2 at 3.16 and 2 at 3.31 Å) and 4 Sc at 3.30 Å", "Mg2": "1 Pd at 2.95 Å, 5 Mg at 3.16 to 3.35 Å and 6 Sc (2 at 3.25, 2 at 3.32 and 2 at 3.33 Å)", "Mg3": "1 Pd at 2.83 Å, 4 Mg (1 at 2.91, 1 at 3.22 and 2 at 3.31 Å) and 6 Sc (2 at 3.17, 2 at 3.26 and 2 at 3.29 Å)", "Pd": "6 Sc (2 at 2.68, 2 at 2.75 and 2 at 2.81 Å), 2 Mg at 2.83 and 2.95 Å and 1 Pd at 2.90 Å"}, "lowest_mixture_of_other_formulas": [{"formula": "Sc5Mg4Pd2", "space_group": "Pbam", "share_of_atoms": 0.667, "formation_energy_eV_per_atom": -0.387, "structure_is_by_analogy": true}, {"formula": "ScMg4Pd", "space_group": "Cmmm", "share_of_atoms": 0.312, "formation_energy_eV_per_atom": -0.326, "structure_is_by_analogy": true}, {"formula": "Sc2MgPd2", "space_group": "P4/mbm", "share_of_atoms": 0.022, "formation_energy_eV_per_atom": -0.738, "structure_is_from": "OQMD"}], "energy_above_that_mixture_meV_per_atom": 51}, "notes_on_the_results": {"notes": ["No lower state came from starting with parallel or opposed spins."]}, "run_times": {"relaxation_and_ground_state": ["The learned potential PET-MAD, first guess at the structure, which DFT may not use (11 atoms): 15 s on 4 vCPUs (Intel Xeon).", "r²SCAN single point, 4 runs (11 atoms): from 10 s (140 k-points, light settings) to 26 s (48 k-points, spin-polarised) on 4 vCPUs, summing to 60 s.", "r²SCAN single point, 9 runs: from 9 s (11 atoms, 140 k-points, spin-polarised, light settings) to 15 s (22 atoms, 72 k-points, spin-polarised, light settings) on 16 vCPUs (AMD EPYC), summing to 96 s.", "r²SCAN relaxation (11 atoms, 160 k-points, 5 steps): 16 s on 16 vCPUs (AMD EPYC).", "r²SCAN single point with band energies (11 atoms, 180 k-points, bands at 257 k-points): 13 s on 16 vCPUs (AMD EPYC).", "Together these used 38 vCPU-minutes."]}}